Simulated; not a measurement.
{"formula": "Y2Ni3Ga4Al", "space_group": "P-4m2", "property": "Bader charges", "method": {"name": "r²SCAN, with Bader's analysis of the density", "program": "our DFT code", "known_error": "In our tests on over 100 crystals, our DFT code's and VASP's mean charges of an element differed by 0.01 e in the median, and by about 0.3 e at most, in perchlorates, where our DFT code's match a calculation with all the electrons."}, "notes": ["Sites are numbered by element in the order of the structure's list, and are given only where an element's atoms differ by 0.05 e or more.", "A Bader charge is not an oxidation state: in a salt it's usually smaller, and in an alloy it also counts how the atoms share the space.", "Our own script averages the atoms' charges, and gives any maximum of the density on a bond between two like atoms of a non-metal or metalloid to those atoms.", "Electrons between the atoms, as in an electride, count as an atom's unless the density has a maximum there."], "structure": {"cell": {"a": 4.014, "c": 10.28}, "sites": [["Y", "2g", 0, 0.5, 0.2593], ["Ni", "1a", 0, 0, 0], ["Ni", "2g", 0, 0.5, 0.6265], ["Ga", "1c", 0.5, 0.5, 0.5], ["Ga", "1d", 0, 0, 0.5], ["Ga", "2g", 0, 0.5, 0.8533], ["Al", "1b", 0.5, 0.5, 0]], "relaxed_in": "r²SCAN", "starting_structure": "a calculated one from the Alexandria database"}, "values": {"mean_charges_e": {"Y": 1.72, "Ni": -0.8, "Ga": -0.6, "Al": 1.35}, "charges_of_unlike_sites_e": {"Ni1": -0.65, "Ni2": -0.87, "Ga1": -0.07, "Ga2": -0.09, "Ga3": -1.12}, "mean_basin_volumes_Å3": {"Y": 15.4, "Ni": 16.7, "Ga": 18.6, "Al": 10.0}}, "ground_state": {"method": "r²SCAN", "program": "our DFT code", "energy_above_hull_meV_per_atom": 84, "magnetic_order": "none"}, "run_times": {"this_property": ["Our DFT code, r²SCAN single point with Bader charges (10 atoms, 576 k-points): 68 s on 4 vCPUs (Intel Xeon)."]}}